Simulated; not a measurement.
{"material": "rutile TiO₂ with 1 Mg for Ti and 1 O vacancy in 8 formula units, in the lowest arrangement found, as a (110) film clamped to the lattice of MoO₂", "wanted": "its permittivity, soft modes and gap, as a capacitor's dielectric", "series": ["rutile TiO₂ with 1 Mg for Ti and 1 O vacancy in 8 formula units, in the lowest arrangement found, as a (110) film clamped to the lattice of an electrode: the electrode changes", "rutile TiO₂ with 1 Mg for Ti and 1 O vacancy in 8 formula units, in the lowest arrangement found, as a (hkl) film clamped to the lattice of MoO₂: the film's plane changes"], "method": "Plane-wave PAW DFT in VASP 6.6.1 (a patched build, r10), at 0 K and without spin, in a neutral periodic cell, Ti₇MgO₁₅. It has a cutoff of 600 eV, mostly the GW potentials, a correction for Pulay stress, and 16 k-points, moved a quarter of a step off Γ. The learned potential PET-MAD relaxed all 5 distinct arrangements of the added and missing atoms, and the film keeps the stress-free cell's. It then searched for distortions from 33 shaken starts, and PBEsol relaxed its lowest 2 minima and went on from the lowest. The arrangements had two searches, of which the second and longer favoured symmetric ones, and replaced the first only if PBEsol put it 3 meV per formula unit lower. Each functional relaxed the atoms and the lattice itself, and went on downhill wherever a vibration at Γ was unstable, alone or with a strain, whose stiffness was taken from the learned potential. So only distortions with this cell's period were tried. The film is a bulk cell with no surfaces, which can stretch and shear out of its plane. Its strain is counted from the stress-free cell's lattice in the same functional, with the shear that its dopants' order gives it, and is positive in tension. The electrode gives only its lattice, which is relaxed in that functional without spin, in a cell that lets its Mo atoms pair. The misfit is between the two crystals' lattices, each averaged to its ideal phase's symmetry. Force constants are by central differences: along all 66 directions in PBEsol, and along the soft and polar ones (12 in r²SCAN+rVV10 and 13 in the LDA) in the others, with PBEsol's between the rest. Optical permittivities and Born charges are by perturbation theory, which VASP doesn't have for meta-GGAs. So each permittivity that is labelled r²SCAN+rVV10 has that functional's structure and forces, but PBEsol's optical part and Born charges on that structure. For fields of 1 MV/cm, the atoms are relaxed at fixed strain under the field's forces on their zero-field Born charges, with the symmetry that the field leaves. Gaps are on a finer mesh through Γ. A hybrid's is for the r²SCAN+rVV10 structure, as PBEsol's gap there plus the hybrid's change from it on a coarse mesh. The dielectric-dependent hybrid is PBE0 with its share of exact exchange set to 1 over PBEsol's mean optical permittivity there.", "definitions": "Permittivities are relative and at fixed strain, for one domain with classical ions at 0 K, and have no part from moving walls, hopping defects or carriers. a, b and c are the conventional axes of the ideal rutile structure, as this cell deforms them. Where it shears them, values along a, b and c are along the three perpendicular directions that lie nearest to them. A mean is a third of the trace. A numerical range is for every force constant being 0.1 eV/Å² stiffer or softer, and a permittivity is given as over a value where a direction that carries a dipole is too flat to resolve. The permittivity between two fields is the change in electric displacement over the change in field, each applied to the relaxed cell. An axis's soft mode is the lowest transverse vibration that gives at least a tenth of the ions' permittivity along it, or else the one that gives most. Where several give about a tenth, a slight change in the forces can change which that is. Even with no strain, a film's plane can split equal vibrations, and so their share. A negative frequency is an imaginary one. A polar distortion is one that allows a polarisation which the ions on their ideal sites wouldn't, and may be only a dopant's off-centring. Shifts are from the nearest ideal sites, less the anions' mean shift. Their polarisation has no part from the electrons, and includes that of the atoms that move around a dopant or vacancy, which isn't ferroelectricity. Space groups hold within 0.012 Å, and coordinations are Hoppe's effective ones. A cell's framework is the bonds of the cations on Ti's sites, up to 1.3 times each one's mean length. The cell counts as its phase while it keeps most of the ideal framework's bonds, gains few others, and keeps roughly its shape, so it may be tilted, distorted, or rebuilt around a dopant.", "known_errors": ["Against measurements, where the first method is judged by marks that were set beforehand. In these checks alone, a cell with any polar distortion counts as having a 1/ε of 0, since none of the measured crystals is ferroelectric.", "1/ε of rutile, anatase, SnO₂ and GeO₂ at room temperature, in r²SCAN+rVV10, PBEsol and the LDA: 7 values are off by a mean 27%, 31% and 21%, or with signs −23%, −31% and −19% (mark 20%). That misses.", "1/ε of rutile, titanates and BaZrO₃ under 50 K, in r²SCAN+rVV10, PBEsol and the LDA: 6 values are off by a mean 32%, 49% and 31%, or with signs −27%, −49% and −2.7% (mark 20%). That misses.", "1/ε between undoped oxides or their axes, in r²SCAN+rVV10, PBEsol and the LDA: 20 changes are off by 23%, 24% and 26% of their mean size (mark 50%); the sign is right in 20, 20 and 20 of 20 (mark 80%). That passes. Scored again afterwards, with each polar cell's own permittivity: 20 changes are off by 24%, 26% and 26% of their mean size; the sign is right in 20, 19 and 20 of 20.", "1/ε with doping or alloying, in rutile, perovskites and MgO, where Al in rutile has only a sign, in r²SCAN+rVV10, PBEsol and the LDA: 7 changes are off by 132%, 122% and 136% of their mean size (mark 50%); the sign is right in 8, 5 and 7 of 10 (mark 80%). That misses. Scored again afterwards, with each polar cell's own permittivity: 7 changes are off by 62%, 72% and 63% of their mean size; the sign is right in 8, 6 and 7 of 10.", "Anatase's soft mode under strain, with no measurement on strained rutile, in r²SCAN+rVV10, PBEsol and the LDA: 3 changes are off by 113%, 121% and 62% of their mean size (mark 50%); the sign is right in 3, 3 and 3 of 3 (mark 100%). That misses.", "SrTiO₃'s permittivity between ±1 MV/cm at room temperature, from a fit that is probably extrapolated, and which of two directions in rutile a field lowers more, in r²SCAN+rVV10, PBEsol and the LDA: 1 value is off by 39%, 54% and 17%, or with signs 39%, 54% and 17% (mark 30%); the sign is right in 1, 1 and 1 of 1 (mark 100%). That misses.", "Undoped oxides' soft modes at room temperature, in r²SCAN+rVV10, PBEsol and the LDA: 11 values are off by a mean 17%, 27% and 15%, or with signs −14%, −27% and −9% (mark 15%). That misses.", "Lattice constants from rutile to RuO₂, IrO₂ and SnO₂, in r²SCAN+rVV10, PBEsol and the LDA: 6 changes are off by 10%, 17% and 16% of their mean size (mark 20%); the sign is right in 6, 6 and 6 of 6 (mark 100%). That passes.", "Undoped oxides' lattice constants at room temperature, in r²SCAN+rVV10, PBEsol and the LDA: 12 values are off by a mean 0.2%, 0.3% and 1.2%, or with signs −0.2%, −0.3% and −1.2% (mark 0.5%). That passes.", "Undoped oxides' optical permittivity, which for the first method is PBEsol's on its structure, in r²SCAN+rVV10, PBEsol and the LDA: 7 values are off by a mean 15%, 16% and 15%, or with signs 15%, 16% and 15% (mark 10%). That misses.", "Undoped oxides' gaps, mostly optical ones, in HSE06, the dielectric-dependent hybrid, r²SCAN+rVV10, PBEsol and the LDA: 18 values are off by a mean 8%, 6%, 29%, 42% and 40%, or with signs −2.6%, 3.0%, −29%, −42% and −40% (mark 10%); 11 changes are off by 38%, 20%, 38%, 48% and 43% of their mean size (mark 50%); the sign is right in 10, 11, 10, 9 and 10 of 11 (mark 80%). That passes.", "Undoped rutile TiO₂ is much too soft here. Its permittivity in r²SCAN+rVV10 is about 270 along a and 440 along c, against a measured 90 and 167 at room temperature, and 115 and 251 at 4 K (Samara and Peercy). So it probably turns polar too readily with strain or dopants. In PBEsol even the stress-free crystal distorts, by its vibration at (½, ½, ¼), which the real one doesn't.", "A ferroelectric cell's permittivity is that of one frozen domain. So a dopant or strain that makes it more polar can lower it here, and yet raise it at room temperature, by bringing the Curie point nearer. No such permittivity has a check against measurements.", "A finer k-mesh moved a soft mode's force constant by up to 0.1 eV/Å² in rutile, anatase and SrTiO₃, which is about 3% of a permittivity of 100, and 30% of one of 1,000. Equivalent axes can differ by as much. Four cases were repeated whole on finer meshes, which moved their gaps by under 1%.", "In the first 63 repeats in Quantum ESPRESSO, with other potentials, PBEsol's 1/ε differed by a median 3%. Soft crystals differed more: KTaO₃'s permittivity was about 330 here and 2,500 there, and BaO's 109 and 75.", "A doped cell is one arrangement, and not an average over them. So the arrangement, and the cell's shape, can decide the sign of a change, and of a trend with the share.", "The learned potential slightly favours polar forms. Of the first 135 cells that were searched again from another seed, two ended lower, by 1 and 4 meV per formula unit. "], "doubts": ["Some of these results are doubtful; see the notes after them."], "static_permittivity_normal_to_the_film": {"r²SCAN+rVV10": 38.3, "PBEsol": 39.4, "LDA": 39.9}, "static_permittivity_along_a_b_c": {"r²SCAN+rVV10": [38.2, 36.5, 51.9], "PBEsol": [39.4, 38.8, 58.9], "LDA": [40.3, 39.5, 58.8]}, "mean_static_permittivity": {"r²SCAN+rVV10": 42.2, "PBEsol": 45.7, "LDA": 46.2}, "principal_static_permittivities": {"r²SCAN+rVV10": [36.0, 37.1, 53.5], "PBEsol": [37.8, 38.7, 60.6], "LDA": [38.9, 39.5, 60.2]}, "optical_permittivity_along_a_b_c": {"PBEsol on the r²SCAN+rVV10 structure": [5.5, 5.51, 6.6], "PBEsol": [5.45, 5.47, 6.55], "LDA": [5.64, 5.66, 6.73]}, "normal to the film": {"static_permittivity's_numerical_range": {"r²SCAN+rVV10": [37.5, 39.3], "PBEsol": [38.3, 40.5], "LDA": [39.0, 40.9]}, "permittivity_between_fields_of_±1_MV_per_cm": {"r²SCAN+rVV10": 38.4, "PBEsol": 39.6, "LDA": 39.7}, "polarisation_gained_in_each_field_uC_per_cm2": {"r²SCAN+rVV10": [3.38, 3.25], "PBEsol": [3.4, 3.43], "LDA": [3.53, 3.33]}, "energy_stored_in_each_field_J_per_cm3": {"r²SCAN+rVV10": [1.7, 1.61], "PBEsol": [1.7, 1.7], "LDA": [1.76, 1.63]}}, "soft_mode_along_a_b_c_per_cm": {"r²SCAN+rVV10": [117, 117, 160], "PBEsol": [109, 113, 130], "LDA": [117, 117, 156]}, "its_share_of_the_ions'_permittivity": {"r²SCAN+rVV10": [0.14, 0.2, 0.26], "PBEsol": [0.14, 0.16, 0.12], "LDA": [0.15, 0.15, 0.22]}, "the_cell's_lowest_and_highest_optical_vibration_per_cm": {"PBEsol": [80, 879]}, "gap_eV": {"r²SCAN+rVV10": 2.84, "PBEsol": 2.46, "LDA": 2.39, "HSE06": 4.04, "dielectric-dependent hybrid": 4.03}, "dielectric-dependent_hybrid's_share_of_exact_exchange": 0.17, "space_group": {"r²SCAN+rVV10": "P1, with a polar distortion", "PBEsol": "P1, with a polar distortion", "LDA": "P1, with a polar distortion"}, "a_b_c_A": {"r²SCAN+rVV10": [4.786, 4.775, 2.781], "PBEsol": [4.799, 4.787, 2.774], "LDA": [4.747, 4.733, 2.758]}, "angles_deg": {"r²SCAN+rVV10": [90.0, 90.0, 90.1], "PBEsol": [90.0, 90.0, 89.6], "LDA": [90.0, 90.0, 90.3]}, "volume_per_formula_unit_A3": {"r²SCAN+rVV10": 31.78, "PBEsol": 31.86, "LDA": 30.99}, "mean_polar_shift_of_Ti_along_a_b_c_A": {"r²SCAN+rVV10": [-0.023, 0.021, -0.069], "PBEsol": [-0.023, 0.019, -0.075], "LDA": [-0.02, 0.023, -0.073]}, "polarisation_of_the_ions'_shifts_by_formal_charges_uC_per_cm2": {"r²SCAN+rVV10": 12.6, "PBEsol": 13.4, "LDA": 13.5}, "as_a_film": {"normal_along_a_b_c": [0.71, 0.71, 0.0], "electrode's_a_c_A": {"r²SCAN+rVV10": [4.848, 2.781], "PBEsol": [4.846, 2.773], "LDA": [4.814, 2.758]}, "strain_of_a_c_that_sets_the_plane_percent": {"r²SCAN+rVV10": [5.43, -6.75], "PBEsol": [5.12, -6.73], "LDA": [5.46, -6.57]}, "mean_stress_in_the_plane_GPa": {"r²SCAN+rVV10": -6.4, "PBEsol": -6.3, "LDA": -5.5}, "energy_over_the_stress-free_cell_meV_per_formula_unit": {"r²SCAN+rVV10": 201.8, "PBEsol": 181.0, "LDA": 191.3}}, "what_explains_them_in_r²SCAN+rVV10": {"by_element": {"Mg": {"mean_bond_A": 1.973, "shortest_bond_A": 1.882, "coordination": 4.7, "largest_shift_A": 0.09, "mean_PBEsol_born_charge_along_a_b_c_e": [2.33, 2.28, 2.41]}, "Ti": {"mean_bond_A": 1.903, "shortest_bond_A": 1.72, "coordination": 5.0, "largest_shift_A": 0.43, "mean_PBEsol_born_charge_along_a_b_c_e": [4.94, 4.96, 6.29]}, "O": {"largest_shift_A": 0.17, "mean_PBEsol_born_charge_along_a_b_c_e": [-2.46, -2.47, -3.09]}}, "framework's_bonds": {"ideal": 45, "lost": 0, "new": 0}, "cations_on_the_sites_beside_each_anion_vacancy": ["Mg Ti Ti"], "valence_edge": {"over_the_mean_potential_at_the_oxygen_cores_eV": 122.42, "elements'_shares": {"O": 0.94, "Ti": 0.06}}, "conduction_edge": {"over_the_mean_potential_at_the_oxygen_cores_eV": 125.25, "elements'_shares": {"Ti": 0.91, "O": 0.09}}}, "changes": {"from": "rutile TiO₂ with 1 Mg for Ti and 1 O vacancy in 8 formula units, in the lowest arrangement found, as a (110) film at 0% biaxial strain", "1000 over the static permittivity normal to the film": {"r²SCAN+rVV10": 11.6, "PBEsol": 12.1, "LDA": 9.7, "methods_agree_on_the_sign": "yes"}, "1000 over the mean static permittivity": {"r²SCAN+rVV10": 11.0, "PBEsol": 12.4, "LDA": 7.4, "methods_agree_on_the_sign": "yes"}, "the permittivity between fields of ±1 MV/cm normal to the film": {"r²SCAN+rVV10": -35.8, "PBEsol": -42.3, "LDA": -25.5, "methods_agree_on_the_sign": "yes"}, "the gap, in eV": {"r²SCAN+rVV10": 0.26, "PBEsol": 0.25, "LDA": 0.2, "HSE06": 0.26, "dielectric-dependent hybrid": 0.38, "methods_agree_on_the_sign": "yes"}}, "r²SCAN+rVV10_structure": {"cell_A": [[4.786, 4.764, -0.008], [4.786, -4.786, 0.0], [-4.789, 0.008, -5.558]], "fractional_positions": {"Mg": "0.3630 0.8648 0.7325", "Ti": "0.1227 0.6629 0.2683; 0.8985 0.3661 0.7772; 0.2211 0.2680 0.4994; 0.6158 0.1205 0.2856; 0.0628 0.0021 0.9981; 0.7279 0.7320 0.4959; 0.5084 0.4844 0.9903", "O": "0.3739 0.1846 0.7439; 0.3775 0.5680 0.7507; 0.0334 0.7433 0.4797; 0.4436 0.7438 0.4859; 0.1131 0.3095 0.2374; 0.1157 0.9340 0.2406; 0.1978 0.4986 0.9983; 0.8762 0.0694 0.7553; 0.8767 0.6923 0.7602; 0.5519 0.2505 0.5087; 0.9370 0.2516 0.4974; 0.6276 0.4214 0.2465; 0.3313 0.0087 0.0033; 0.6247 0.8242 0.2482; 0.8044 0.4991 0.9965"}}, "notes_on_the_results": {"doubts": ["The dopants have one of several orientations to the film, the same at every strain. In the stress-free cell, PBEsol's permittivity is 75.4 normal to this plane, and 75.4 to 99.3 over the planes that are equivalent without dopants or distortions.", "Since the film keeps the shear of its dopants' order, lengths in its plane differ by up to 1.3% in r²SCAN+rVV10 from those of an unsheared film on that electrode, whose permittivity could differ by tens of percent.", "In r²SCAN+rVV10, PBEsol and the LDA the cell is polar, so its permittivity may be a frozen ferroelectric's, and far from that at room temperature."]}, "run_times": ["a search with the learned potential PET-MAD, 3 runs (12 to 23 atoms): 35 to 75 s each on 16 vCPUs (AMD EPYC, Intel Xeon).", "a search with the learned potential PET-MAD (23 atoms): 130 s on 32 vCPUs (AMD EPYC).", "PBEsol relaxation in VASP, 8 runs (12 to 23 atoms): 153 to 376 s each on 16 vCPUs (AMD EPYC, Intel Xeon).", "PBEsol forces on displaced atoms in VASP, 16 runs (23 atoms): 680 to 1,875 s each on 16 vCPUs (AMD EPYC, Intel Xeon).", "r²SCAN+rVV10 relaxation in VASP, 3 runs (12 to 23 atoms): 631 to 1,300 s each on 16 vCPUs (AMD EPYC).", "PBEsol permittivity and Born charges by perturbation theory in VASP, 3 runs (23 atoms): 727 to 1,262 s each on 16 vCPUs (AMD EPYC, Intel Xeon).", "r²SCAN+rVV10 forces on displaced atoms in VASP, 11 runs (23 atoms): 649 to 1,053 s each on 16 vCPUs (AMD EPYC, Intel Xeon).", "r²SCAN+rVV10 relaxation under constant forces in VASP, 2 runs (23 atoms): 1,014 to 1,362 s each on 16 vCPUs (AMD EPYC).", "r²SCAN+rVV10 levels on a fine mesh in VASP (23 atoms): 420 s on 16 vCPUs (AMD EPYC).", "PBEsol relaxation under constant forces in VASP, 2 runs (23 atoms): 198 to 247 s each on 16 vCPUs (AMD EPYC).", "PBEsol levels on a fine mesh in VASP, 3 runs (23 atoms): 234 to 324 s each on 16 vCPUs (AMD EPYC).", "LDA relaxation in VASP, 3 runs (12 to 23 atoms): 377 to 546 s each on 16 vCPUs (AMD EPYC).", "LDA forces on displaced atoms in VASP, 5 runs (23 atoms): 150 to 830 s each on 16 vCPUs (AMD EPYC, Intel Xeon).", "LDA permittivity and Born charges by perturbation theory in VASP (23 atoms): 743 s on 16 vCPUs (AMD EPYC).", "LDA relaxation under constant forces in VASP, 2 runs (23 atoms): 141 to 253 s each on 16 vCPUs (AMD EPYC, Intel Xeon).", "LDA levels on a fine mesh in VASP (23 atoms): 281 s on 16 vCPUs (AMD EPYC).", "HSE06 single point in VASP, 2 runs (23 atoms): 447 to 557 s each on 32 vCPUs (AMD EPYC, Intel Xeon).", "dielectric-dependent hybrid single point in VASP (23 atoms): 642 s on 32 vCPUs (AMD EPYC)."]}